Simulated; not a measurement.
{"formula": "CrNi2Ru", "space_group": "Pmmn", "property": "altermagnetism and spin splitting", "method": {"name": "r²SCAN", "program": "dft", "known_error": "Its classing of a given order agreed with a second analysis for all 137 antiferromagnets in our tests, so it is as sure as the calculated order and structure."}, "notes": ["The remaining notes are on the crystal's structure and ground state.", "r²SCAN puts the magnetic metals Cr, Fe and Co too low in energy beside many of their compounds, so one that has been made can seem unstable, most of all where that element is among its competing phases.", "r²SCAN can give a metal moments that are too large, or that the real one lacks, and can choose the wrong order."], "caution": "The crystal's structure or ground state is in some doubt; see the notes after the results.", "values": {"is_altermagnet": false, "largest_spin_moment_within_a_sphere_μB": 2.34}, "structure": {"origin_choice": 2, "cell": {"a": 4.136, "b": 5.085, "c": 4.478}, "sites": [["Cr", "2a", 0.25, 0.25, 0.1636], ["Ni", "4e", 0.25, 0.498, 0.6549], ["Ru", "2b", 0.25, 0.75, 0.1641]], "relaxed_in": "r²SCAN", "starting_structure": "a calculated one from the Alexandria database"}, "ground_state": {"method": "r²SCAN", "program": "dft", "energy_above_hull_meV_per_atom": 54, "magnetic_order": "antiferromagnetic"}, "notes_on_the_results": {"notes": ["In the calculated order, spins are parallel out to 4.14 Å, and opposed in all of the Cr–Cr pairs at 4.45 Å and in all at 4.48 Å. The real crystal's pattern can be another.", "It isn't an altermagnet, since a translation takes one spin's atoms to the other's, which makes the two spins' bands the same at every k-point. None of the orders that were searched is one.", "The remaining notes are on the crystal's structure and ground state.", "The ground state leaves out spin–orbit coupling, which is strong on Ru, and can change or remove the moments, and with them the order and any gap."]}}